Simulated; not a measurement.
{"formula": "Ba3Ta2MoO9", "space_group": "P-3m1", "property": "magnetic ground state among collinear orders", "method": {"name": "r²SCAN+U (U = 2.7 eV on Mo)", "program": "dft", "known_error": "On oxides and halides with a U in our tests, it told rightly whether a magnet has a net moment or is an antiferromagnet in 158 of 184, missed measured ordered moments by 0.3 μB on average, and gave an order to 10 of 11 that really have none. Its competing phases and elements may have used one too. Put on one zero, their energies agreed within 0.13 meV per atom in nine of ten, but about one magnetic run in fifty ended in another state."}, "notes": ["The moments are spins alone, and a site's is that within a sphere whose radius is about 0.4 of its atom's shortest bond. That holds only a third to three quarters of a 4d or 5d ion's spin.", "The values with spin–orbit coupling rest on a further run, with no atom moved and the spins started along c. All the others leave it out."], "caution": "Some of these results are doubtful; see the notes after them.", "structure": {"cell": {"a": 5.806, "c": 7.126}, "sites": [["Ba", "1a", 0, 0, 0], ["Ba", "2d", "1/3", "2/3", 0.3382], ["Ta", "2d", "1/3", "2/3", 0.8316], ["Mo", "1b", 0, 0, 0.5], ["O", "3e", 0.5, 0, 0], ["O", "6i", 0.1713, 0.8287, 0.6749]], "relaxed_in": "r²SCAN+U (U = 2.7 eV on Mo)", "starting_structure": "a calculated one from the Alexandria database"}, "values": {"magnetic_order": "ferromagnetic", "kind_of_order_is_decided_in_this_method": true, "net_moment_μB_per_formula_unit": 2.0, "magnetisation_T": 0.11, "site_moments_μB": {"Ta": -0.13, "Mo": 1.57}, "spin_polarisation_at_fermi_level_percent": -100, "whole_band_gap_of_the_insulating_spin_eV": 2.45, "with_spin_orbit": {"sizes_of_spin_moments_μB": {"Mo": 1.57}, "net_spin_moment_μB_per_formula_unit": 2.02}, "without_it_on_the_same_k_points": {"sizes_of_spin_moments_μB": {"Mo": 1.57}, "net_spin_moment_μB_per_formula_unit": 2.0}, "list_of_orders": [{"order": "parallel spins", "energy_meV_per_magnetic_atom": 0}, {"order": "spins opposed in none of the Mo–Mo pairs at 5.81 Å and half at 7.13 Å", "energy_meV_per_magnetic_atom": 50}, {"order": "spins opposed in none of the Mo–Mo pairs at 5.81 Å and all at 7.13 Å", "energy_meV_per_magnetic_atom": 118}, {"order": "spins opposed in 2/3 of the Mo–Mo pairs at 5.81 Å and all at 7.13 Å", "energy_meV_per_magnetic_atom": 175}]}, "ground_state": {"method": "r²SCAN+U", "program": "dft", "energy_above_hull_meV_per_atom": 54}, "notes_on_the_results": {"notes": ["By their coarse meshes of k-points, the list's energies can be several meV off.", "The polarisation is averaged over about 0.1 eV, and is negative since it favours the minority spin.", "The lowest calculated mixture of competing phases rests on the fitted energy of Mo, with which that metal's compounds are usually off by 0.1 eV for each of its atoms, and seldom by over 0.3. Alloys and other metal-rich compounds of Mo are left out in r²SCAN+U, and one of them might lower the mixture.", "This is the lowest state found from six collinear starts. The list's distances and energies, per Mo, are from rougher runs with fewer k-points, on the structure relaxed from parallel spins. With the two compared states relaxed and with the full k-points, the best other state of short period lies 87 meV per Mo higher. An order that turns over less often, as with two layers up and two down, lies closer to parallel spins, at +54 meV per Mo with the full k-points, but isn't counted as the best other state. The list leaves out further states, from +192 up.", "The Mo ions lie on a symmetry axis and, by a rough count from the net moment, may have their d level partly filled, and no run started from a Jahn–Teller distortion that alternates from ion to ion. So r²SCAN+U could have missed a gap that needs such a distortion, or an order of the orbitals or charges.", "The electrons with a U may settle in several states, and this is the lowest that a search found in this cell.", "The ground state's Fermi level lies about 0.8 eV above a gap of about 1.3 eV, with 1 electron between them for every 15 atoms. It is a half-metal, with its gap in the majority spin.", "The crystal comes out as a metal with its U, which suits insulators: a U favours moments, and an order of charges or orbitals that would open a gap can be missed."]}}